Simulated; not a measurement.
{"material": "amorphous SiO₂/largely crystalline HfO₂ with an oxide layer of 50% Sm and 50% Te", "family": "dipole layers between amorphous silica and largely crystalline hafnia", "design": {"dopant": "Sm", "codopant": "Te", "share": 50}, "added_cations_1e14_per_cm2": {"Sm": 3.63, "Te": 3.63}, "method": "Learned potentials made this structure. NEP89 quenched the two films, and PET-MAD relaxed them, and then, with every mass set to 25 u, melted the middle of the stack at 5000 K, held it at 3200 K for 4.5 ps, cooled it to 1400 K in 9 ps and then to 100 K, and relaxed it. r²SCAN in our DFT code at 500 eV (PAW, Γ point, dipole correction) then relaxed it for up to 12 steps, towards 0.12 eV/Å. Atoms tagged 0 stayed where the potentials put them, and those tagged 2 moved as one body. The undoped stacks' and crystalline oxides' values were calculated beforehand in our DFT code, with the same PAW files. A threshold shift is the vacuum step of a blank, which is the same stack with a layer of HfO₂, less this stack's. The learned potential is poor for open 4f shells, so it melted Y in place of Sm, and only the DFT relaxation tells the two apart. There Sm is trivalent, with its 4f electrons held in the core, so their levels are left out of the gap.", "check_against_measurements": "This method missed its check: for six elements, differences between mean shifts were 0.32 V off, where 0.25 was allowed and predicting no change gives 0.44. That supports a large change's direction, and not its size. The other quantities are unchecked. No measured shift was compared for Sm. No measured shift was compared for Te.", "limits": "There is no silicon channel, gate metal or fixed charge, and the layer was put at the interface by hand. The potentials have no explicit long-range electrostatics. PET-MAD's energies favour large dipoles more than r²SCAN's do, so it probably exaggerates differences between layers. The slab's free faces can set its gap. The melt's height is fixed by an assumed volume for each oxide, which the added thickness mostly repeats.", "note": "This is one small glass. Its step scatters from glass to glass by 0.6 to 1.2 V, depending on the layer, so only the mean of many is a prediction. A state's shares are as our DFT code divides it among the atoms, and another division would give other shares.", "caution": "Some of these results are doubtful; see the notes after them.", "zero_of_the_shifts": "The blank only adds HfO₂ to HfO₂, which should shift nothing, yet its vacuum step lies 0.26 ± 0.05 V from that of the stack with no layer, for an unknown cause. So the zero of these shifts is unsure by about that much, and those from the blank were mostly more negative than the measured ones.", "threshold_shift_of_all_cells_V": {"mean": -0.492, "standard_error": 0.078, "cells": 128, "mean_from_the_stack_with_no_layer": -0.228}, "r2SCAN": {"vacuum_step_hafnia_less_silica_eV": -0.73, "slab_gap_eV": 3.783, "highest_filled_state_shares": {"Si": 0.0, "O": 0.95, "Hf": 0.04, "Sm": 0.0, "Te": 0.01}, "lowest_empty_state_shares": {"Si": 0.01, "O": 0.46, "Hf": 0.06, "Sm": 0.05, "Te": 0.41}, "threshold_shift_V": -1.049, "largest_force_left_eV_per_angstrom": 0.304, "dopants": {"Sm": {"effective_coordination_number": 5.16, "oxygen_bond_angstrom": 2.305, "share_of_its_oxygens_on_Si": 0.2, "share_of_its_oxygens_on_Hf": 0.6}, "Te": {"effective_coordination_number": 3.17, "oxygen_bond_angstrom": 1.92, "share_of_its_oxygens_on_Si": 0.0, "share_of_its_oxygens_on_Hf": 0.58}}, "Si_O_Si_bridges": 46, "oxygens_on_one_Si": 4, "O_O_bonds": 0}, "structure_from_the_learned_potentials": {"cell_angstrom": [10.5, 10.5, 30.0], "elements": "Si O O Si O O O O O O O O O O Si O O O O Si O Si O Si O O O Si O O Si O Si Si O O O O O Si O O Si Si Si Si Si O O O O O O Si Si O O O Si Si Si Si O O O O O O Si Si O O O O O Hf O O Hf Hf O O O Hf Hf O Hf O Hf O O Hf O O O O O O O O O O Hf Hf O Hf O Hf Hf Hf O O Hf O O O O O O O O Hf O O O O O O Hf O O Hf O Hf Hf O Hf O Hf Hf Hf O O O Sm O Te O O O O Te O Sm O Sm O Te Te O O Sm O O O O", "tags": "0110000011001011011111110101001001100110111010111110011011000011000001101222211212122212221112222212212111211111211122111211212112221111222121221111111111111111111111", "positions_angstrom": [[5.218, 5.362, 8.094], [1.097, 5.883, 11.425], [8.038, 3.838, 9.359], [4.324, 3.213, 6.205], [1.137, 1.319, 6.02], [6.629, 0.207, 6.223], [0.399, 10.289, 8.175], [4.559, 6.758, 7.535], [2.512, 3.825, 10.373], [2.907, 0.128, 13.322], [2.836, 3.386, 5.563], [2.194, 7.564, 6.751], [0.829, 8.069, 9.981], [7.838, 1.337, 8.34], [1.421, 3.0, 9.476], [9.363, 6.112, 10.075], [4.456, 1.588, 6.334], [9.052, 9.246, 9.861], [7.29, 2.65, 13.108], [0.88, 3.223, 13.819], [5.388, 5.502, 9.682], [4.488, 9.758, 9.521], [3.806, 0.092, 10.726], [6.102, 2.656, 12.054], [0.028, 6.51, 5.602], [10.091, 10.383, 11.953], [10.154, 7.907, 7.756], [0.047, 6.915, 10.842], [5.563, 3.87, 5.329], [4.366, 4.037, 7.627], [10.379, 1.394, 11.377], [4.326, 9.26, 6.382], [7.028, 4.199, 6.03], [9.336, 4.775, 9.16], [9.788, 7.777, 12.005], [3.38, 8.829, 8.747], [7.637, 2.713, 6.239], [5.668, 8.828, 10.152], [4.896, 1.665, 12.565], [1.472, 2.885, 6.299], [3.636, 5.815, 11.679], [6.002, 6.919, 11.88], [6.096, 8.543, 11.692], [0.607, 7.782, 6.432], [2.334, 4.863, 11.623], [0.201, 0.11, 6.553], [9.098, 9.182, 11.498], [5.616, 4.221, 11.971], [0.199, 2.274, 12.668], [3.657, 1.133, 16.096], [7.586, 9.129, 12.031], [1.792, 2.91, 7.891], [9.182, 0.542, 6.242], [5.201, 5.618, 11.287], [7.825, 2.252, 9.68], [9.522, 5.233, 7.652], [6.461, 2.14, 10.538], [1.078, 1.606, 10.27], [10.381, 8.952, 8.988], [7.81, 1.194, 6.738], [5.103, 0.162, 6.775], [3.623, 8.076, 7.321], [0.092, 3.89, 9.601], [9.007, 1.768, 10.643], [5.194, 0.178, 8.383], [0.514, 9.245, 5.718], [6.644, 5.122, 7.326], [0.252, 3.848, 5.826], [9.777, 5.136, 6.065], [4.143, 0.213, 12.335], [2.032, 4.136, 13.037], [8.309, 4.967, 5.343], [9.032, 2.302, 18.978], [5.449, 8.54, 22.847], [5.45, 5.822, 22.662], [1.952, 7.076, 24.244], [1.951, 5.822, 22.662], [2.001, 4.802, 18.937], [0.219, 3.388, 19.462], [5.447, 1.82, 24.236], [7.197, 9.979, 21.024], [3.697, 0.528, 24.6], [3.752, 9.926, 20.958], [7.198, 9.658, 23.133], [0.199, 4.413, 23.15], [1.946, 3.296, 22.854], [1.954, 6.158, 20.568], [7.196, 2.968, 24.67], [8.946, 1.821, 24.238], [8.949, 3.299, 22.857], [5.52, 4.372, 19.11], [3.683, 3.29, 19.283], [7.083, 1.998, 20.582], [7.198, 8.222, 24.666], [1.942, 0.572, 22.649], [8.953, 5.827, 22.668], [8.946, 0.574, 22.649], [1.951, 8.543, 22.846], [0.267, 7.22, 20.781], [0.197, 2.967, 24.671], [5.447, 0.57, 22.648], [4.715, 6.909, 18.595], [3.699, 4.41, 23.142], [5.244, 0.306, 17.212], [0.19, 2.007, 20.876], [7.401, 8.622, 18.879], [3.7, 8.224, 24.665], [1.952, 0.835, 20.559], [8.999, 6.196, 20.562], [7.363, 3.554, 19.371], [9.021, 4.794, 19.061], [3.741, 1.964, 20.799], [5.45, 7.074, 24.245], [3.669, 4.655, 20.916], [9.254, 6.969, 15.061], [5.572, 9.697, 19.056], [7.196, 0.526, 24.605], [3.702, 5.779, 24.617], [5.063, 1.692, 18.669], [10.165, 4.07, 14.456], [7.181, 10.131, 16.98], [3.7, 9.659, 23.129], [7.03, 7.195, 20.333], [0.911, 8.739, 14.477], [7.2, 5.779, 24.623], [3.947, 9.313, 17.16], [8.95, 8.545, 22.855], [0.193, 10.032, 20.965], [8.916, 0.81, 20.55], [5.449, 3.295, 22.851], [0.207, 5.78, 24.626], [1.946, 1.82, 24.237], [7.3, 4.713, 20.995], [5.458, 0.675, 20.563], [5.312, 6.039, 20.41], [2.047, 7.415, 18.776], [0.201, 9.661, 23.131], [0.194, 0.526, 24.606], [8.952, 7.078, 24.251], [3.66, 8.695, 19.185], [7.199, 4.413, 23.148], [2.1, 10.058, 19.032], [3.697, 2.968, 24.666], [0.204, 8.224, 24.664], [3.038, 6.038, 17.366], [7.726, 4.711, 16.395], [0.578, 6.918, 14.361], [0.229, 4.701, 20.998], [5.132, 9.424, 12.649], [3.744, 3.844, 17.023], [1.677, 2.313, 14.886], [4.223, 2.837, 15.466], [7.404, 7.463, 17.075], [8.225, 3.092, 14.924], [1.537, 6.397, 15.895], [1.863, 0.128, 15.133], [8.82, 9.998, 19.068], [8.799, 6.193, 16.861], [8.738, 9.916, 15.781], [3.677, 7.257, 20.831], [9.087, 7.43, 18.941], [0.265, 8.838, 19.064], [1.885, 2.276, 19.002], [5.965, 2.183, 15.972], [10.252, 9.608, 16.84], [9.14, 1.213, 15.491]]}, "structure_after_r2SCAN": {"cell_angstrom": [10.5, 10.5, 30.0], "elements": "Si O O Si O O O O O O O O O O Si O O O O Si O Si O Si O O O Si O O Si O Si Si O O O O O Si O O Si Si Si Si Si O O O O O O Si Si O O O Si Si Si Si O O O O O O Si Si O O O O O Hf O O Hf Hf O O O Hf Hf O Hf O Hf O O Hf O O O O O O O O O O Hf Hf O Hf O Hf Hf Hf O O Hf O O O O O O O O Hf O O O O O O Hf O O Hf O Hf Hf O Hf O Hf Hf Hf O O O Sm O Te O O O O Te O Sm O Sm O Te Te O O Sm O O O O", "tags": "0110000011001011011111110101001001100110111010111110011011000011000001101222211212122212221112222212212111211111211122111211212112221111222121221111111111111111111111", "positions_angstrom": [[5.218, 5.362, 8.094], [1.132, 5.874, 11.368], [8.047, 3.825, 9.359], [4.324, 3.213, 6.205], [1.137, 1.319, 6.02], [6.629, 0.207, 6.223], [0.399, 10.289, 8.175], [4.559, 6.758, 7.535], [2.533, 3.816, 10.339], [2.943, 0.15, 13.326], [2.836, 3.386, 5.563], [2.194, 7.564, 6.751], [0.841, 8.073, 9.966], [7.838, 1.337, 8.34], [1.428, 2.981, 9.474], [9.378, 6.096, 10.067], [4.456, 1.588, 6.334], [9.052, 9.23, 9.86], [7.378, 2.642, 13.076], [0.998, 3.212, 13.813], [5.417, 5.491, 9.677], [4.496, 9.752, 9.521], [3.836, 0.09, 10.731], [6.162, 2.632, 12.053], [0.028, 6.51, 5.602], [10.101, 10.366, 11.942], [10.154, 7.907, 7.756], [0.065, 6.905, 10.817], [5.563, 3.87, 5.329], [4.366, 4.037, 7.627], [10.419, 1.378, 11.39], [4.326, 9.26, 6.382], [7.028, 4.199, 6.03], [9.345, 4.759, 9.158], [9.809, 7.751, 11.986], [3.38, 8.829, 8.747], [7.637, 2.713, 6.239], [5.676, 8.815, 10.148], [4.972, 1.631, 12.576], [1.472, 2.885, 6.299], [3.674, 5.799, 11.657], [6.028, 6.9, 11.878], [6.112, 8.524, 11.684], [0.607, 7.782, 6.432], [2.369, 4.858, 11.577], [0.201, 0.11, 6.553], [9.117, 9.158, 11.497], [5.658, 4.194, 11.96], [0.306, 2.228, 12.691], [3.827, 1.118, 16.114], [7.602, 9.105, 12.028], [1.792, 2.91, 7.891], [9.182, 0.542, 6.242], [5.24, 5.593, 11.282], [7.859, 2.236, 9.688], [9.522, 5.233, 7.652], [6.495, 2.104, 10.54], [1.106, 1.586, 10.268], [10.381, 8.952, 8.988], [7.81, 1.194, 6.738], [5.103, 0.162, 6.775], [3.623, 8.076, 7.321], [0.097, 3.865, 9.592], [9.052, 1.779, 10.654], [5.194, 0.178, 8.383], [0.514, 9.245, 5.718], [6.644, 5.122, 7.326], [0.252, 3.848, 5.826], [9.777, 5.136, 6.065], [4.172, 0.205, 12.339], [2.089, 4.146, 12.996], [8.309, 4.967, 5.343], [9.48, 2.355, 18.814], [5.876, 8.724, 22.749], [5.878, 6.005, 22.564], [2.38, 7.26, 24.146], [2.379, 6.006, 22.564], [2.53, 4.916, 18.819], [0.646, 3.454, 19.375], [5.874, 2.004, 24.138], [7.582, 10.225, 21.008], [4.125, 0.711, 24.502], [4.177, 10.072, 20.873], [7.626, 9.842, 23.035], [0.627, 4.597, 23.052], [2.374, 3.479, 22.756], [2.408, 6.244, 20.451], [7.623, 3.152, 24.572], [9.373, 2.004, 24.14], [9.376, 3.483, 22.759], [5.906, 4.507, 18.977], [4.104, 3.398, 19.176], [7.478, 2.151, 20.326], [7.626, 8.406, 24.568], [2.37, 0.756, 22.551], [9.38, 6.011, 22.57], [9.373, 0.757, 22.551], [2.378, 8.726, 22.748], [0.677, 7.326, 20.611], [0.624, 3.151, 24.573], [5.875, 0.754, 22.55], [5.408, 7.164, 18.576], [4.126, 4.594, 23.044], [5.568, 0.317, 17.088], [0.588, 2.121, 20.782], [7.664, 8.498, 18.622], [4.128, 8.408, 24.567], [2.365, 0.956, 20.451], [9.439, 6.293, 20.471], [7.801, 3.696, 19.116], [9.512, 4.861, 19.006], [4.148, 2.108, 20.704], [5.877, 7.258, 24.147], [4.115, 4.793, 20.836], [9.59, 6.824, 15.022], [6.028, 9.832, 18.96], [7.623, 0.71, 24.507], [4.13, 5.963, 24.519], [5.387, 1.754, 18.517], [10.292, 4.005, 14.512], [7.492, 10.027, 16.715], [4.127, 9.843, 23.031], [7.532, 7.336, 20.278], [0.896, 8.778, 14.273], [7.627, 5.963, 24.525], [4.373, 9.245, 17.086], [9.377, 8.729, 22.757], [0.584, 10.165, 20.824], [9.269, 0.866, 20.404], [5.877, 3.478, 22.753], [0.634, 5.964, 24.528], [2.373, 2.004, 24.139], [7.701, 4.846, 20.83], [5.889, 0.836, 20.453], [5.796, 6.124, 20.356], [2.566, 7.497, 18.694], [0.628, 9.845, 23.033], [0.622, 0.71, 24.508], [9.379, 7.261, 24.153], [4.121, 8.814, 19.18], [7.626, 4.597, 23.05], [2.549, 10.167, 18.925], [4.124, 3.152, 24.568], [0.631, 8.407, 24.566], [3.642, 6.242, 17.198], [8.054, 4.455, 16.762], [0.863, 6.936, 14.293], [0.7, 4.823, 20.897], [5.147, 9.398, 12.648], [4.115, 3.888, 16.86], [1.876, 2.389, 14.888], [4.384, 2.76, 15.366], [7.768, 7.257, 16.895], [8.374, 2.878, 14.979], [1.969, 6.624, 15.772], [1.858, 0.16, 15.211], [9.038, 9.931, 18.999], [9.209, 6.025, 16.884], [9.005, 9.672, 15.523], [4.133, 7.36, 20.738], [9.467, 7.351, 18.656], [0.646, 8.906, 18.902], [2.301, 2.372, 18.897], [6.153, 2.06, 15.792], [10.454, 9.476, 16.683], [9.531, 0.942, 15.194]]}, "notes_on_the_results": {"known_limit": "Where our DFT code holds a lanthanide's 4f shell in the core, it uses pslibrary's PAW files with an added f projector. That projector was set by agreement with VASP, so a repeat in VASP isn't wholly independent. "}, "run_times": ["melt and quench of 2 cells with the learned potential PET-MAD, 64 runs (166 atoms): 2,149 to 7,914 s each on 4 vCPUs (AMD EPYC, Intel Xeon).", "r²SCAN relaxation in our DFT code, 128 runs (166 atoms): 129 to 959 s each on 16 vCPUs (AMD EPYC, Intel Xeon).", "HSE06 single point in our DFT code, 4 runs (166 atoms): 522 to 1,186 s each on 16 vCPUs (AMD EPYC, Intel Xeon)."]}